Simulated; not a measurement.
{"property": "adsorption energy beyond DFT", "adsorbate": "AlCl3", "adsorbate_name": "aluminium trichloride", "adsorbate_formula": "AlCl3", "surface": "bare Ir(111)", "series": ["Adsorption of the methylaluminium chlorides on bare Ir(111), changing the number of Cl", "Adsorption of compounds of Al on bare Ir(111), changing the ligands", "Adsorption of the compounds MCl3 on bare Ir(111), changing the central atom M", "Adsorption of AlCl3 on the close-packed faces of bare metals, changing the metal"], "definition": "The energy of the slab with one adsorbate, less those of the relaxed clean slab and the free adsorbate, so that a negative one means binding. It has no zero-point, thermal or spin–orbit term.", "slab": "The slab was cut from the bulk crystal, with 4 atomic layers. The lowest 2 are held at the bulk's places. Its cell has 64 Ir, and one adsorbate on one side, which is 0.98 per nm².", "structures": "A value beyond DFT is from single points on r²SCAN+rVV10's lattice and structures, and not at its own minimum. The structure with the adsorbate is the lowest found in which it stays whole, from poses that learned potentials proposed. Its Al is bonded to 1 Ir of the surface; 2 of its Cl are each bonded to 1 Ir of the surface.", "methods": {"RPA": "Exact exchange and the RPA's correlation on PBEsol's orbitals, with PAW, cutoffs of 570 eV for the orbitals and 200 eV for the response, and the DFT code's own corrections for that cutoff and for the mesh. It takes the whole slab, without spin, in a cell 24 Å high, with a shifted 2×2 mesh, and the free adsorbate in a box. The slab has Fermi–Dirac smearing of 0.1 eV.", "the functionals": "Plane-wave PAW DFT, with a dipole correction and Gaussian smearing of 0.2 eV, extrapolated to none. r²SCAN+rVV10 relaxed the slabs at a cutoff of 570 eV with a shifted 2×2 mesh, and their energies are single points with a shifted 3×3 mesh. rev-vdW-DF2 and vdW-DF2 each relaxed the lowest structure and its references again, with no search of its own (so a looser form may be lower in it) and with the slab scaled to its own lattice, at 510 eV (570 for vdW-DF2). The free adsorbate is in a box, at Γ with 0.01 eV of smearing. The DFT code's cutoffs are the middle of a smooth edge, and its single points have its search for lower electronic states. The slab's runs have no spin."}, "known_errors": {"beyond DFT": "This sort of face and adsorbate is unchecked against measurements. Against 16 measured energies of NH₃ and small organic molecules on Cu, Ag, Au and Pt, RPA erred by 0.12 eV (18%) on average, and missed our marks for changes between like cases; r²SCAN+rVV10 erred by 0.22 eV (31%) in the same cases. In tests of convergence alone, a finer mesh or a higher response cutoff moved the RPA by 0.01 eV (1%) on average.", "the functionals": "Against 16 measured energies of NH₃ and small organic molecules on Cu, Ag, Au and Pt, r²SCAN+rVV10 failed our check. It missed them by 0.22 eV on average (31% of their mean), always binding too strongly, and changes between like cases by 0.22 eV (42%). The other methods' errors in the energies were 11% in rev-vdW-DF2, 34% in vdW-DF2 and 55% in RPBE (4 cases). None of those adsorbates had Al or Cl. Against the RPA on its own structures, on Cu, Ru, Mo and TiN, r²SCAN+rVV10 bound molecules more strongly by 0.42 eV on average (44%, in 38 cases), and atoms and radicals by 0.45 eV (12%, in 17). rev-vdW-DF2 did so by 21% and 13%. In 70 random cases, two searches that were at least as thorough as this one differed by over 0.05 eV in five (by up to 1.2 eV, or about 50%), and in a sixth only one of them found a minimum with the molecule whole. So a lower structure is missed in a few per cent or more. In 25 cases, 1.3 to 2 times the area moved the energy by 0.02 eV on average (1%), and 0.19 at most. On ten metallic faces two more held layers moved CO's and O's energies by 0.06 eV on average (2%), and by 0.13 at most. "}, "notes": ["The energies count from a single molecule, but its vapour can be largely dimers or larger clusters, from which it would bind less strongly."], "adsorption_energy_eV": {"RPA": -1.74, "r²SCAN+rVV10": -2.26, "rev-vdW-DF2": -1.95, "vdW-DF2": -1.2}, "agreement": "All the methods agree on the sign.", "structure": {"about": "In Å, from the slab's nearest atom, with z along the outward normal.", "cell_ang": [[10.844, 0.0, 0.0], [-5.422, 9.391, 0.0], [0.0, 0.0, 28.0]], "adsorbate": ["Al 0.01 -0.85 2.28", "Cl 0.02 0.45 3.93", "Cl 1.67 -2.35 2.48", "Cl -1.67 -2.33 2.48"], "nearest_atoms_of_the_slab": ["Ir 0.00 0.00 0.00", "Ir -1.39 -2.41 0.03", "Ir 1.40 -2.41 0.03", "Ir -4.09 -2.39 -0.06", "Ir 4.09 -2.39 -0.06", "Ir -2.73 -0.01 -0.05", "Ir 2.73 -0.01 -0.06", "Ir 2.73 -4.76 -0.05", "Ir -2.72 -4.76 -0.05", "Ir 0.00 -4.77 -0.05"]}, "run_times": ["the RPA on PBEsol's orbitals, in the DFT code, 2 runs (64 to 68 atoms): 188 to 199 s each on one H200.", "the RPA on PBEsol's orbitals, for the free adsorbate, in the DFT code (4 atoms): 21 s on one H100."]}